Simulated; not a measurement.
{"formula": "HfO2", "space_group": "P2_1/c", "property": "relaxed structure and ground state", "method": {"name": "LDA", "program": "dft", "in_general": "The crystal is relaxed with density functional theory in a plane-wave PAW code, using LDA, the local density approximation, with spin. DFT starts from a learned potential's guess (PET-MAD or PET-OMat) where that lies near the starting structure, and from the starting structure too where the guess goes far. A few collinear magnetic orders are tried wherever a moment survives, and the relaxation keeps the starting symmetry unless such an order lowers it. All this is at 0 K, for perfectly ordered crystals, without zero-point energy, spin–orbit coupling, a Hubbard U or long-range dispersion forces.", "caveats": ["Its PAW files were made for PBE, and in tests two programs' LDA formation energies typically differed by 0.01 eV per atom, and by 0.02 in oxides."]}, "values": {"volume_Å3_per_atom": 11.12, "density_g_per_cm3": 10.48, "formation_energy_eV_per_atom": -3.868, "band_gap_eV": 3.94, "least_direct_gap_eV": 4.02, "magnetic_order": "none"}, "structure": {"cell": {"a": 5.048, "b": 5.14, "c": 5.215, "beta": 99.58}, "sites": [["Hf", "4e", 0.2222, 0.0427, 0.2917], ["O", "4e", 0.0537, 0.7415, 0.5187], ["O", "4e", 0.4271, 0.1592, 0.6622]], "relaxed_in": "LDA", "starting_structure": "a measured one from the Crystallography Open Database", "before_relaxation": {"space_group": "P2_1/c", "cell": {"a": 5.118, "b": 5.186, "c": 5.284, "beta": 99.35}, "sites": [["Hf", "4e", 0.2245, 0.0397, 0.292], ["O", "4e", 0.0513, 0.7419, 0.5199], ["O", "4e", 0.4258, 0.1684, 0.6533]]}}, "measured": ["Measured at an unlisted temperature: a = 5.118 Å, b = 5.186 Å, c = 5.284 Å and β = 99.35° (Journal of Solid State Chemistry 179, 512, 2006; COD 1528988). The relaxed volume is 3.6% smaller. In the measured cell, the relaxed fractional coordinates put every atom within 0.07 Å of its measured place."], "notes_on_the_results": {"notes": ["Relaxed HfO₂: space group P2_1/c, 12 atoms in the primitive cell, 11.12 Å³ per atom, 10.48 g/cm³", "Neighbours: Hf has 7 O at 2.03 to 2.20 Å. O1 has 4 Hf (1 at 2.12, 1 at 2.15 and 2 at 2.20 Å). O2 has 3 Hf (2 at 2.03 and 1 at 2.12 Å). The shortest Hf–Hf distance is 3.28 Å.", "Formation energy: −3.868 eV per atom, from hcp Hf (space group P6_3/mmc) and O₂ molecules.", "Magnetism: no moments survive from a start with parallel spins.", "Band gap (LDA): 3.94 eV, indirect, from Γ to the zone-boundary point k = (0.5, 0, 0). The least direct gap is 4.02 eV, at a point near k = (0.46, 0, 0.13). Here k is in the reciprocal axes of the conventional cell."]}, "run_times": {"this_calculation": ["LDA single point, 2 runs (12 atoms): 19 s (80 k-points, spin-polarised) and 24 s (280 k-points) on 4 vCPUs (Intel Xeon).", "LDA relaxation (12 atoms, 80 k-points, 8 steps): 53 s on 4 vCPUs (Intel Xeon).", "LDA single point with band energies, 4 runs (12 atoms, 80 k-points): from 7 s (bands at 10 k-points) to 24 s (bands at 120 k-points) on 4 vCPUs (Intel Xeon), summing to 50 s.", "Together these used 9.7 vCPU-minutes."]}}